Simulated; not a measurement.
{"formula": "La2GaAs", "space_group": "Cmcm", "property": "core-level shift in X-ray photoemission", "of": {"line": "As 3d", "reference": "arsenic, in space group 166"}, "method": {"name": "r²SCAN without spin–orbit coupling, with a core electron lifted to the Fermi level on one atom in a supercell of 72 atoms, and the valence electrons relaxed (ΔSCF). Our own script subtracts the reference crystal's result", "program": "VASP 6.6.1", "known_error": "In our tests on 43 lines of metals it missed the measured shifts by 0.3 eV on average, and Pd's and Pt's in intermetallics were about 0.6 too high."}, "notes": ["A positive shift is a higher binding energy than the reference's. The initial-state part is from the level's depth in the ground state, and the screening part is positive where the hole is screened less well than in the reference. Satellites, vibrations and surfaces are left out.", "The level's depth is from the crystal's own cell, and the screening part from two runs of the supercell with the same settings, with the hole and without. There the hole's atom is a species of its own, and the others may have softer PAW files.", "The reference was calculated at its measured structure."], "caution": "Some of these results are doubtful; see the notes after them.", "structure": {"cell": {"a": 4.446, "b": 24.621, "c": 4.284}, "sites": [["La", "4c", 0, 0.0659, 0.25], ["La", "4c", 0, 0.3117, 0.25], ["Ga", "4c", 0, 0.4681, 0.25], ["As", "4c", 0, 0.1886, 0.25]], "relaxed_in": "r²SCAN+rVV10", "starting_structure": "a calculated one from the Alexandria database"}, "values": {"binding_energy_from_the_fermi_level_eV": 39.78, "binding_energy_shift_eV": -1.92, "initial_state_part_eV": -1.97, "screening_part_eV": 0.06, "counted_from": "the Fermi level", "reference_counted_from": "the Fermi level"}, "ground_state": {"method": "r²SCAN+rVV10", "program": "our DFT code", "energy_above_hull_meV_per_atom": 24, "magnetic_order": "none"}, "notes_on_the_results": {"notes": ["In the supercell of the reference, arsenic, the hole raises the Fermi level by 0.2 eV, so these energies may all be too low by up to that much."]}, "run_times": {"this_property": ["VASP, r²SCAN ground state with its core levels, 2 runs: 33 s (2 atoms, 5,488 k-points) and 4.9 min (8 atoms, 384 k-points) on 16 vCPUs (AMD EPYC).", "VASP, r²SCAN ΔSCF core-level binding energy from a ground state and a core-hole run, 2 runs: 2.6 min (32 atoms, 28 k-points) and 66 min (72 atoms, 16 k-points) on 16 vCPUs (AMD EPYC).", "Together these used 20 vCPU-hours.", "Its runs, timed or not, include those on its reference."]}}